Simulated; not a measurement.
{"formula": "Nd(NO3)(SO4)·3H2O", "space_group": "P2_1/m", "property": "band gap under pressure", "method": {"name": "r²SCAN+rVV10, from cells of slightly less and more volume with the shape and atoms relaxed, at 0 K", "program": "our DFT code", "known_error": "In our tests of r²SCAN on nine mostly stiff crystals without moments, the gap's dE/d ln V was on average 1.0 eV from the measured one and its dE/dP 7 meV per GPa, though a soft crystal's error per GPa can be many times that; none of those tests used our PAW files with 4f in the core."}, "notes": ["Its molecules, chains or layers are only weakly bound to one another, so the modulus, and any slope per GPa, is rough.", "With 4f held in the core, the band edges are those of the other electrons, and the real crystal may have a 4f level between them.", "The remaining notes are on the crystal's structure and ground state.", "Nd is calculated as trivalent, with its 4f electrons held in the core, so their moment and levels are left out. Its PAW file is pslibrary's, regenerated with an added f projector that was set by agreement with VASP.", "The gap in r²SCAN+rVV10 is usually too narrow, but the 4f levels that are left out, above all Pr's and Tb's, can really lie inside a wide gap, and make the real one narrower still."], "caution": "Some of these results are doubtful; see the notes after them.", "values": {"gap_slope_with_pressure_meV_per_GPa": 6.1, "gap_slope_with_log_volume_eV": -0.22, "least_direct_gap_slope_with_log_volume_eV": null, "hydrostatic_bulk_modulus_GPa": 36.3}, "structure": {"cell": {"a": 6.087, "b": 6.979, "c": 8.878, "beta": 93.68}, "sites": [["N", "2e", 0.1768, 0.25, 0.0234], ["H", "4f", 0.0264, 0.0516, 0.2737], ["H", "4f", 0.1027, 0.5844, 0.4058], ["H", "4f", 0.2755, 0.6366, 0.0561], ["Nd", "2e", 0.3487, 0.25, 0.7121], ["S", "2e", 0.4991, 0.25, 0.3807], ["O", "2e", 0.0778, 0.25, 0.1399], ["O", "2e", 0.2764, 0.25, 0.4403], ["O", "2e", 0.6555, 0.25, 0.5176], ["O", "2e", 0.6819, 0.25, 0.8851], ["O", "4f", 0.0232, 0.0491, 0.6612], ["O", "4f", 0.228, 0.0959, 0.9599], ["O", "4f", 0.4732, 0.5787, 0.7129]], "relaxed_in": "r²SCAN+rVV10", "starting_structure": "a calculated one from the Materials Project"}, "ground_state": {"method": "r²SCAN+rVV10", "program": "our DFT code", "energy_above_hull_meV_per_atom": 0, "band_gap_eV": 3.91, "magnetic_order_without_4f_moments": "none"}, "notes_on_the_results": {"notes": ["With 2% less and more volume (steps of 0.02 in ln V), and the shape and atoms relaxed, the pressure changes by +0.77 and −0.68 GPa, which is a bulk modulus of 36.3 GPa. Each 1% of volume changes a by 0.64%, b by 0.03% and c by 0.33%, and the angles too.", "The r²SCAN+rVV10 gap changes by +4 meV when squeezed and by −4 meV when stretched, so dE/d ln V is −0.22 eV and dE/dP is 6.1 meV per GPa.", "The least direct gap changes by −4 meV when squeezed and by −10 meV when stretched. Those make no single slope. The squeezed side alone gives a dE/d ln V of 0.21 eV and the stretched side −0.48, and neither counts as a result.", "A slope of under 1 eV in the volume is within the method's error, so even its sign is unsure."]}, "run_times": {"this_property": ["Our DFT code, r²SCAN+rVV10 relaxation in a fixed cell, 9 runs (38 atoms, 120 k-points): from 13 s (4 steps) to 48 s (8 steps) on 16 vCPUs (AMD EPYC), summing to 5.0 min.", "Our DFT code, r²SCAN+rVV10 single point with band energies, 3 runs (38 atoms, 24 k-points, bands at 50 k-points): 13 to 15 s each on 16 vCPUs (AMD EPYC), summing to 42 s.", "Together these used 91 vCPU-minutes."]}}